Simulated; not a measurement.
{"material": "amorphous La₀.₈Zr₀.₂O₁.₆ on 4H-SiC", "family": "amorphous insulators on GaN and silicon carbide", "design": {"channel": "4H-SiC", "host": "La", "guest": "Zr", "share": 0.2, "nitrogen": 0}, "what": "band alignment of amorphous La₀.₈Zr₀.₂O₁.₆ on 4H-SiC(0001)", "method": "The line-up is the mean of the stacks that pass their tests, in r²SCAN, and the insulator's edges are the median of 4 vibrating cells in dielectric-dependent PBE0. All were quenched with the learned potential PET-MAD. The channel's edges are HSE06's, with spin–orbit coupling. The code is our DFT code, but for the channel's lattice and spin–orbit shift and the permittivity, which are VASP's. The interfaces are abrupt, with no interlayer. A stack has a gap if r²SCAN gives it over 0.3 eV at its one k-point. The others are averaged in, and the barriers are unsound if they are the majority. VASP is version 6.6.1, in our patched build r9 for the channel, and its unpatched build for the permittivity. Stacks and cells of the glass are tested by their structures, with limits of our own, and those that fail are left out of the means. A stack fails if no chain of bonds leads through its insulator, if it holds a molecule of N₂, or if it partly crystallised. A cell of the glass fails for either of the last two reasons, and also counts as partly crystallised if neighbouring cations' bond-order vectors q₆ overlap by over 0.5 on average. One with a bond between two anions is also run in r²SCAN on 2×2×2 k-points, and fails unless it has a gap of at least 0.5 eV there. Any that fail several tests are counted under only one. The method's own check against measurements was made without these tests. Here fewer than three stacks passed, which is too few for a mean. In 1 of the 4 cells of the glass that count, the conduction edge passes over a different number of empty levels in the snapshot than at rest, so its shift with the vibrations is partly a change of level. The optical permittivity is from r²SCAN in VASP.", "check_against_measurements": {"summary": "Barriers for holes were compared with 18 photoemission values from three groups, mostly of simple oxides on GaN. A change of insulator within one group's values was 0.63 eV off, against 1.03 eV for predicting no change, but among the metal oxides alone it was hardly better than predicting no change. Barriers for electrons failed the same check (1.6 eV off, no better than no change), and oxynitrides, the interface's own dipole and the other properties are unchecked.", "properties": {"barrier for holes": {"bar": "missed, with an error in a change of 0.63 eV, where 0.5 was allowed and predicting no change gives 1.03", "least_change_taken_as_resolved": "0.65 eV"}}, "failed": {"barrier for electrons": "an error in a change of 1.63 eV, against a bar of 0.50 and 1.60 for predicting no change"}}, "known_limit": "Against 12 measured cases on GaN and SiC, ten of this method's conduction edges were within about 0.8 eV, as often high as low. MgO's was about 3 eV too low, and that of an oxide of Al and Ti 1.5 eV too high. So a change in the barrier for electrons between insulators was no better than predicting none.", "caveats": ["By our own rule, a cell is partly crystallised if its cations' strongest Bragg peak is over half a perfect crystal's. Glassy ones have 0.15 to 0.4 of it, and some lie between.", "The hybrid's gaps of these glasses can miss those of real films by about 2 eV either way. Silica's is 9.9 eV against a measured 8.9 (Afanas'ev and Stesmans, 2000), and MgO's barriers on GaN are 2.3 eV for holes and 0.1 for electrons, against a measured 1.2 and 2.8 (Supardan and colleagues, 2019)."], "percent_of_stacks_with_a_gap": null, "channel_gap_ev": 3.137, "values": {"electron_barrier_ev": null, "hole_barrier_ev": null, "insulator_gap_ev": 5.476, "density_g_cm3": 6.008, "optical_permittivity": 4.271}, "standard_errors_of_sampling": {"electron_barrier_ev": null, "hole_barrier_ev": null, "insulator_gap_ev": 0.054, "density_g_cm3": 0.043, "optical_permittivity": 0.045}, "tests_of_the_structures": {"stacks": {"calculated": 10, "passed": 2, "partly_crystallised": 8}, "cells_of_the_glass": {"calculated": 6, "passed": 4, "partly_crystallised": 2}}, "definitions": "The barrier for holes is the channel's valence edge less the insulator's, and that for electrons is the insulator's conduction edge less the channel's. By our own rule, the glass's valence edge passes over one filled level for every 20 anions, which in oxides usually puts it 0.2 to 0.7 eV under the highest, and with nitrogen can put it further. Its conduction edge passes over up to as many empty levels that are spread over fewer than ten atoms.", "notes_on_the_results": {"why_null": "Values of percent_of_stacks_with_a_gap, electron_barrier_ev and hole_barrier_ev that aren't known to be sound are left out."}, "run_times": ["r²SCAN and HSE06 on the channel's crystal in our DFT code (8 atoms): 8 s on 16 vCPUs (Intel Xeon).", "melt, quench and vibrations of the glass with PET-MAD, 6 runs (91 atoms): 1,679 to 1,784 s each on 4 vCPUs (AMD EPYC).", "r²SCAN relaxation of the glass in our DFT code, 6 runs (91 atoms): 136 to 759 s each on 16 vCPUs (AMD EPYC, Intel Xeon).", "levels of the glass in our DFT code, once with HSE06 and twice with dielectric-dependent PBE0, 6 runs (91 atoms): 269 to 463 s each on 16 vCPUs (AMD EPYC, Intel Xeon).", "melt and quench of the insulator on the channel with PET-MAD, 10 runs (271 atoms): 779 to 1,864 s each on 16 vCPUs (AMD EPYC, Intel Xeon).", "r²SCAN relaxation of the stack in our DFT code, 10 runs (367 atoms): 236 to 747 s each on 16 vCPUs (AMD EPYC, Intel Xeon)."]}